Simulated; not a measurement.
{"formula": "BaLaAgSe3", "space_group": "Cmcm", "property": "phonon spectrum", "method": {"name": "harmonic phonons by finite displacements in r²SCAN+rVV10", "program": "Our DFT code for the forces and phonopy 4.13 for the interpolation, with our own scripts for the force constants and sums", "known_error": "In our tests of r²SCAN, 11 of 136 crystals with a measured structure had an imaginary mode, and in 7 crystals whose lowest mode was at 20i to 73i cm⁻¹, VASP's lay within 9 cm⁻¹ of it."}, "notes": ["The force constants are from frozen waves at 6 distinct wavevectors, on a superlattice that is at least 8 Å across.", "The LO–TO splitting is from Born charges and ε∞ found by perturbation theory in our DFT code with r²SCAN.", "The optical frequencies at Γ are without the shift of the longitudinal modes.", "The zone's boundary is listed only where a wave doubles the cell.", "The dispersion's lines are in the reciprocal axes of the conventional cell, and run from Γ up to the wave that doubles the primitive cell. A point with * is interpolated, which is least sure for the lowest branches, and can make a real mode imaginary. At ζ = 0 the longitudinal modes have their shift for that direction. On a superlattice under 10 Å across, a low mode with * can be off by half or more, as one was in our test of HfVGe.", "A negative frequency is an imaginary one.", "Wavevectors q are in the reciprocal axes of the conventional cell. After ≡ comes the shortest equivalent one.", "The remaining notes are on the crystal's structure and ground state.", "r²SCAN+rVV10 puts Cu's and Ag's filled d levels too high, so such a compound's gap is typically 0.6 to 1.1 eV too narrow, and can close."], "caution": "Some of these results are doubtful; see the notes after them.", "structure": {"cell": {"a": 4.375, "b": 14.167, "c": 11.079}, "sites": [["Ag", "4c", 0, 0.4714, 0.25], ["Ba", "4c", 0, 0.7497, 0.25], ["La", "4a", 0, 0, 0], ["Se", "4c", 0, 0.0813, 0.25], ["Se", "8f", 0, 0.3591, 0.0605]], "relaxed_in": "r²SCAN+rVV10", "starting_structure": "a calculated one from the Alexandria database"}, "values": {"has_imaginary_modes": null, "highest_frequency_cm-1": 198, "optical_frequencies_at_gamma_cm-1": [42, 50, 52, 55, 56, 66, 74, 74, 76, 79, 80, 83, 90, 100, 117, 119, 120, 120, 124, 128, 132, 139, 150, 151, 151, 152, 157, 162, 166, 167, 168, 170, 177], "highest_longitudinal_frequency_at_gamma_cm-1": 198, "frequencies_at_zone_boundary_cm-1": {"q = (1, 0, 0) ≡ (0, 1, 0)": [-6, 36, 44, 51, 53, 54, 55, 55, 58, 62, 67, 73, 79, 84, 84, 91, 93, 114, 117, 121, 124, 126, 127, 133, 149, 151, 152, 153, 154, 154, 158, 164, 169, 171, 180, 192], "q = (0, 0, 1/2)": [20, 20, 30, 30, 46, 46, 64, 64, 68, 68, 78, 78, 80, 80, 95, 95, 97, 97, 118, 118, 123, 123, 132, 132, 150, 150, 152, 152, 156, 156, 163, 163, 169, 169, 191, 191], "q = (1, 0, 1/2) ≡ (0, 1, 1/2)": [33, 33, 49, 49, 50, 50, 55, 55, 62, 62, 76, 76, 77, 77, 84, 84, 106, 106, 116, 116, 123, 123, 133, 133, 144, 144, 153, 153, 153, 153, 161, 161, 180, 180, 185, 185], "q = (1/2, 1/2, 0)": [49, 50, 55, 57, 61, 62, 64, 66, 68, 73, 78, 81, 82, 90, 100, 105, 106, 114, 123, 125, 128, 131, 132, 132, 140, 151, 157, 157, 159, 160, 161, 162, 165, 168, 170, 174], "q = (1/2, 1/2, 1/2)": [50, 50, 56, 56, 63, 63, 66, 66, 72, 72, 81, 81, 89, 89, 99, 99, 111, 111, 119, 119, 128, 128, 135, 135, 143, 143, 157, 157, 159, 159, 164, 164, 167, 167, 173, 173]}, "dispersion_cm-1": {"(ζ, 0, 0)": {"ζ = 0": [0, 0, 0, 42, 50, 52, 55, 56, 66, 74, 74, 76, 79, 80, 83, 90, 100, 117, 119, 120, 120, 128, 132, 139, 148, 150, 151, 151, 157, 162, 166, 167, 168, 170, 177, 192], "ζ = 1/2*": [49, 50, 56, 57, 60, 61, 64, 66, 68, 73, 78, 81, 82, 94, 97, 100, 113, 114, 122, 125, 128, 131, 132, 133, 140, 151, 157, 157, 158, 160, 162, 162, 164, 168, 171, 175], "ζ = 1": [-6, 36, 44, 51, 53, 54, 55, 55, 58, 62, 67, 73, 79, 84, 84, 91, 93, 114, 117, 121, 124, 126, 127, 133, 149, 151, 152, 153, 154, 154, 158, 164, 169, 171, 180, 192]}, "(0, ζ, 0)": {"ζ = 0": [0, 0, 0, 42, 50, 52, 55, 56, 66, 74, 75, 76, 79, 80, 83, 90, 114, 117, 120, 120, 120, 124, 128, 132, 139, 150, 151, 152, 156, 157, 166, 167, 168, 170, 175, 194], "ζ = 1/2*": [11, 27, 37, 37, 51, 51, 52, 57, 62, 70, 71, 74, 80, 83, 84, 87, 107, 115, 119, 121, 124, 124, 127, 132, 141, 152, 152, 153, 155, 156, 159, 169, 170, 170, 176, 193], "ζ = 1": [-6, 36, 44, 51, 53, 54, 55, 55, 58, 62, 67, 73, 79, 84, 84, 91, 93, 114, 117, 121, 124, 126, 127, 133, 149, 151, 152, 153, 154, 154, 158, 164, 169, 171, 180, 192]}, "(0, 0, ζ)": {"ζ = 0": [0, 0, 0, 44, 50, 52, 55, 56, 66, 74, 74, 76, 80, 83, 86, 90, 100, 117, 119, 120, 120, 124, 128, 139, 146, 150, 151, 151, 152, 162, 166, 166, 168, 170, 177, 198], "ζ = 1/4*": [9, 15, 25, 36, 42, 54, 59, 60, 65, 72, 76, 77, 79, 84, 86, 93, 99, 111, 117, 119, 121, 124, 129, 137, 147, 151, 151, 152, 152, 160, 164, 164, 169, 169, 183, 196], "ζ = 1/2": [20, 20, 30, 30, 46, 46, 64, 64, 68, 68, 78, 78, 80, 80, 95, 95, 97, 97, 118, 118, 123, 123, 132, 132, 150, 150, 152, 152, 156, 156, 163, 163, 169, 169, 191, 191]}}, "density_of_states": {"bin_width_cm-1": 10, "percent_of_modes": [0, 0, 1, 2, 6, 8, 7, 7, 8, 5, 3, 6, 7, 6, 4, 12, 10, 5, 2, 0], "percent_imaginary": "<0.1"}, "mean_frequency_cm-1": null, "zero_point_energy_meV_per_atom": null, "vibrational_entropy_J_per_K_mol_atoms": null, "isochoric_heat_capacity_J_per_K_mol_atoms": null}, "ground_state": {"method": "r²SCAN+rVV10", "program": "our DFT code", "energy_above_hull_meV_per_atom": 0, "magnetic_order": "none"}, "notes_on_the_results": {"notes": ["It isn't settled whether any mode is imaginary. The lowest calculated mode is 6i cm⁻¹ at the zone-boundary point q = (1, 0, 0) ≡ (0, 1, 0). That mode's stiffness is within the calculation's noise of zero. It has 37% of its kinetic energy on Ba, 33% on Se and 22% on La, and moves the atoms mostly along c. Ba moves furthest.", "The sums over the modes don't count as values, since they need every mode to be real, which is in doubt. With every imaginary mode taken as a real one of the same size, the sums over the zone give a mean frequency of 110 cm⁻¹, a zero-point energy of 20.5 meV per atom, and at 298 K an entropy of 43.4 and a heat capacity of 24.3 J/(K·mol of atoms)."]}, "run_times": {"this_property": ["Our DFT code, r²SCAN+rVV10 single point (12 atoms, 96 k-points): 25 s on 4 vCPUs (AMD EPYC).", "Our DFT code, r²SCAN+rVV10 single point, 56 runs: from 13 s (12 atoms, 96 k-points) to 74 s (24 atoms, 48 k-points) on 16 vCPUs, summing to 34 min.", "Our DFT code, r²SCAN DFPT permittivity and Born charges with their ground state (12 atoms, 40 k-points, further k-points of its own for the field's response): 41 s on 16 vCPUs (AMD EPYC).", "phonopy, phonon spectrum and thermal properties from given force constants (12 atoms): 3 s on 4 vCPUs (AMD EPYC).", "phonopy, phonon density of states from given force constants (12 atoms): 2 s on 4 vCPUs (AMD EPYC).", "phonopy, phonon dispersion from given force constants (12 atoms): 2 s on 4 vCPUs (AMD EPYC).", "Together these used 9.3 vCPU-hours."]}}